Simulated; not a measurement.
{"formula": "Y3Co7B2", "space_group": "R-3m", "property": "orbital make-up of the electronic states", "method": {"name": "r²SCAN, with Löwdin's projections of the states", "program": "our DFT code", "known_error": "In our tests on 61 crystals, our DFT code and VASP agreed within 0.05 eV on a centre and 1 point on a share nine times in ten, but another choice of orbitals often changes a share by 10 to 60% of itself, and typically moves a centre by 0.1 eV, or by 0.3 for an early metal's d and 0.7 for a metal's p."}, "notes": ["Our DFT code projects the states on free atoms' orbitals, made orthogonal by Löwdin's method, and our own script averages over energy, so counts and shares are approximate.", "A shell's centre is the mean energy of the middle 80% of its filled states, over all its element's atoms, and its marks are the means around their 10% and 90% points. Its count includes its share of the bonds, so a formally empty shell has one too.", "Energies are from the Fermi level, and states are counted down to −12 eV, or −17 for Y 4d and B 2p. A shell may have gaps between its marks, so its centre is a mean and needn't be a level. Weight in a distant band can pull a mark far out, and the centre too.", "Densities of states are of both spins, and are converged to about 5%, except beside narrow peaks and in dips. Those at the Fermi level are averaged over about 0.1 eV, so beside a steep edge they take in its tail.", "The rest of the states lies in shells that aren't named, such as most elements' outer s, or in no orbital, as between the atoms. Most metals' empty p shells aren't projected on, so their neighbours' counts and shares take in part of that weight.", "The d shell of Y is wide enough to take in part of the neighbours' states, so its weight in the filled states and at the Fermi level can be too high.", "The remaining notes are on the crystal's structure and ground state.", "r²SCAN puts the magnetic metals Cr, Fe and Co too low in energy beside many of their compounds, so one that has been made can seem unstable, most of all where that element is among its competing phases.", "r²SCAN can give a metal moments that are too large, or that the real one lacks, and can choose the wrong order."], "structure": {"cell": {"a": 5.076, "c": 21.321}, "sites": [["Y", "3a", 0, 0, 0], ["Y", "6c", 0, 0, 0.1451], ["Co", "3b", 0, 0, 0.5], ["Co", "18h", 0.1641, 0.8359, 0.4019], ["B", "6c", 0, 0, 0.33]], "relaxed_in": "r²SCAN", "starting_structure": "a calculated one from the Alexandria database"}, "values": {"filled_shells": {"Y 4d": {"electrons_per_atom": 2.3, "centre_eV": -2.46, "lower_mark_eV": -5.3, "upper_mark_eV": -0.7}, "Co 3d": {"electrons_per_atom": 7.8, "centre_eV": -2.3, "lower_mark_eV": -4.0, "upper_mark_eV": -0.8}, "B 2p": {"electrons_per_atom": 2.7, "centre_eV": -4.02, "lower_mark_eV": -6.1, "upper_mark_eV": -1.3}}, "states_at_the_fermi_level_per_eV_per_atom": 0.34, "mean_states_per_eV_per_atom_in_ranges_from_the_fermi_level": {"−1.5 to 0 eV": 1.01, "−0.3 to 0 eV": 0.47, "0 to 0.3 eV": 0.6, "0 to 1.5 eV": 0.73}, "shares_at_the_fermi_level_percent": {"Co 3d": 69, "Y 4d": 15, "B 2p": 5, "the rest": 11}, "states_at_the_fermi_level_per_eV_per_atom_of_its_element": {"Y 4d": 0.21, "Co 3d": 0.4, "B 2p": 0.099}}, "ground_state": {"method": "r²SCAN", "program": "our DFT code", "energy_above_hull_meV_per_atom": 76, "magnetic_order": "antiferromagnetic"}, "notes_on_the_results": {"notes": ["Within 1.5 eV of the Fermi level the density of states, per eV and atom and averaged over about 0.1 eV, is highest (1.80) at the lower end of that range. Within 1.5 eV of the Fermi level it is lowest (0.34) at the Fermi level."]}, "run_times": {"this_property": ["Our DFT code, r²SCAN single point with density of states (24 atoms, 8×8×8 k-mesh, 15×15×15 k-mesh for the density of states, spin-polarised): 2.0 min on 16 vCPUs (AMD EPYC)."]}}